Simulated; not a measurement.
{"formula": "Sn5As4Se", "space_group": "C2/m", "property": "Bader charges", "method": {"name": "r²SCAN, with Bader's analysis of the density", "program": "our DFT code", "known_error": "In our tests on over 100 crystals, our DFT code's and VASP's mean charges of an element differed by 0.01 e in the median, and by about 0.3 e at most, in perchlorates, where our DFT code's match a calculation with all the electrons."}, "notes": ["Sites are numbered by element in the order of the structure's list, and are given only where an element's atoms differ by 0.05 e or more.", "A Bader charge is not an oxidation state: in a salt it's usually smaller, and in an alloy it also counts how the atoms share the space.", "Our own script averages the atoms' charges, and gives any maximum of the density on a bond between two like atoms of a non-metal or metalloid to those atoms.", "Electrons between the atoms, as in an electride, count as an atom's unless the density has a maximum there.", "The values leave out spin–orbit coupling."], "values": {"mean_charges_e": {"Sn": 0.77, "As": -0.75, "Se": -0.83}, "charges_of_unlike_sites_e": {"Sn1": 0.71, "Sn2": 0.77, "Sn3": 0.79}, "mean_basin_volumes_Å3": {"Sn": 22.2, "As": 26.0, "Se": 27.9}}, "structure": {"cell": {"a": 13.6, "b": 4.099, "c": 10.017, "beta": 119.51}, "sites": [["Sn", "2a", 0, 0, 0], ["Sn", "4i", 0.2029, 0, 0.8085], ["Sn", "4i", 0.3938, 0, 0.6034], ["As", "4i", 0.2035, 0, 0.2987], ["As", "4i", 0.403, 0, 0.1044], ["Se", "2c", 0, 0, 0.5]], "relaxed_in": "r²SCAN", "starting_structure": "a calculated one from the Alexandria database"}, "ground_state": {"method": "r²SCAN", "program": "our DFT code", "energy_above_hull_meV_per_atom": 50, "magnetic_order": "none"}, "run_times": {"this_property": ["Our DFT code, r²SCAN single point with Bader charges (10 atoms, 400 k-points): 16 s on 16 vCPUs (AMD EPYC)."]}}